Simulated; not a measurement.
{"formula": "K4Mo2O6S2·3H2O", "space_group": "C2/c", "property": "a calculation that gave no result", "of": {"calculation": "Bader's analysis"}, "method": {"name": "Bader's analysis, for the crystal as relaxed in r²SCAN", "program": "dft"}, "notes": ["The remaining notes are on the crystal's structure and ground state.", "In a wide-gap oxide of Ti, V, Nb, Ta, Mo or W, the gap in r²SCAN is typically 0 to 15% below the measured edge of absorption, by our tests."], "structure": {"cell": {"a": 9.867, "b": 8.356, "c": 18.492, "beta": 99.34}, "sites": [["K", "8f", 0.0677, 0.1944, 0.0611], ["K", "8f", 0.2067, 0.0134, 0.7861], ["Mo", "8f", 0.0757, 0.3842, 0.8794], ["O", "4e", 0, 0.2097, 0.25], ["O", "8f", 0.0201, 0.4425, 0.1493], ["O", "8f", 0.1627, 0.4097, 0.9693], ["O", "8f", 0.1949, 0.1148, 0.4286], ["O", "8f", 0.1993, 0.3431, 0.8241], ["H", "8f", 0.0042, 0.2844, 0.2096], ["H", "8f", 0.2378, 0.304, 0.5789], ["H", "8f", 0.2455, 0.0446, 0.4659], ["S", "8f", 0.0647, 0.1728, 0.6235]], "relaxed_in": "r²SCAN", "starting_structure": "a calculated one from the Materials Project"}, "ground_state": {"method": "r²SCAN", "program": "dft", "energy_above_hull_meV_per_atom": 0, "magnetic_order": "none"}, "notes_on_the_results": {"notes": ["The DFT code has no result, since this run didn't finish."]}, "run_times": {"this_calculation": ["r²SCAN single point with Bader charges, stopped by an error, 3 runs (46 atoms, 64 k-points): 13 to 14 min each on 16 vCPUs (AMD EPYC), summing to 40 min."]}}